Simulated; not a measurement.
{"formula": "Ti7Pd", "space_group": "I4/mmm", "property": "Bader charges", "method": {"name": "r²SCAN, with Bader's analysis of the density", "program": "our DFT code", "known_error": "In our tests on over 100 crystals, our DFT code's and VASP's mean charges of an element differed by 0.01 e in the median, and by about 0.3 e at most, in perchlorates, where our DFT code's match a calculation with all the electrons."}, "notes": ["Sites are numbered by element in the order of the structure's list, and are given only where an element's atoms differ by 0.05 e or more.", "A Bader charge is not an oxidation state: in a salt it's usually smaller, and in an alloy it also counts how the atoms share the space.", "Our own script averages the atoms' charges, and gives any maximum of the density on a bond between two like atoms of a non-metal or metalloid to those atoms.", "Electrons between the atoms, as in an electride, count as an atom's unless the density has a maximum there.", "The remaining notes are on the crystal's structure and ground state.", "r²SCAN can give a metal moments that are too large, or that the real one lacks, and can choose the wrong order."], "structure": {"cell": {"a": 4.568, "c": 12.919}, "sites": [["Ti", "2a", 0, 0, 0], ["Ti", "4e", 0, 0, 0.2467], ["Ti", "8g", 0, 0.5, 0.1243], ["Pd", "2b", 0, 0, 0.5]], "relaxed_in": "r²SCAN", "starting_structure": "a calculated one from the Alexandria database"}, "values": {"mean_charges_e": {"Ti": 0.33, "Pd": -2.3}, "charges_of_unlike_sites_e": {"Ti1": 0.34, "Ti2": 0.04, "Ti3": 0.47}, "mean_basin_volumes_Å3": {"Ti": 15.5, "Pd": 26.6}}, "ground_state": {"method": "r²SCAN", "program": "our DFT code", "energy_above_hull_meV_per_atom": 54, "magnetic_order": "antiferromagnetic"}, "run_times": {"this_property": ["Our DFT code, r²SCAN single point with Bader charges (16 atoms, 392 k-points, spin-polarised): 48 s on 16 vCPUs (Intel Xeon)."]}}